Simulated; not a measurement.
{"formula": "Sr2MgS3", "space_group": "Pnma", "property": "a calculation that gave no result", "of": {"calculation": "a search for hops corrected by DFT", "settings": {"ion": "S", "by": "interstitial", "charge": 0, "directions": 1}}, "method": {"name": "a search for hops corrected by DFT, for the crystal as relaxed in r²SCAN", "program": "UPET 0.3.1, and the DFT code"}, "notes": ["The remaining notes are on the crystal's structure and ground state.", "The gap in r²SCAN is typically 20 to 30% too narrow, by our tests."], "structure": {"cell": {"a": 8.663, "b": 4.122, "c": 16.564}, "sites": [["Sr", "4c", 0.0934, 0.25, 0.2178], ["Sr", "4c", 0.2161, 0.25, 0.9516], ["Mg", "4c", 0.1081, 0.25, 0.6247], ["S", "4c", 0.0357, 0.25, 0.4031], ["S", "4c", 0.1648, 0.25, 0.7695], ["S", "4c", 0.3679, 0.25, 0.5723]], "relaxed_in": "r²SCAN", "starting_structure": "a calculated one from the Open Quantum Materials Database"}, "ground_state": {"method": "r²SCAN", "program": "dft", "energy_above_hull_meV_per_atom": 58, "magnetic_order": "none"}, "notes_on_the_results": {"notes": ["No barrier is given for interstitial S in a neutral cell, since one candidate hop's saddle wasn't reached or wasn't sought, and the learned potential's rough energy halfway along it, 0.46 eV in this supercell, leaves open that this hop gives a lower path, once 0.13 eV is allowed for that energy's error. The search ran in the learned potential PET-MAD, in a supercell of 96 atoms that repeats every 12.0 Å, with the crystal's lattice held. The supercell is neutral, but its interstitial may pass charge to the crystal's bands, and a real one may be charged. As the potential relaxes it in this supercell, without DFT, the interstitial can rest in several forms. Form A is a pair of S atoms 2.10 Å apart that share one S1 site. Form B, which is 0.08 eV higher, is a pair of S atoms 2.11 Å apart that share one S3 site. Form C, which is 0.19 eV higher, is a pair of S atoms 2.10 Å apart that share one S2 site. Form D, which is 0.33 eV higher, is a pair of S atoms 2.10 Å apart that share one S3 site. Form E, which is 0.39 eV higher, is a pair of S atoms 2.12 Å apart that share one S2 site. Form F is 0.53 eV higher and G is 0.54 eV higher. In r²SCAN, form A is the lowest, and form B is 0.06 eV higher, form C is 0.13 eV higher and form E is 0.35 eV higher. Energies are counted from the interstitial's lowest form, and the potential's values, in the same supercell, are in brackets. Those values, all of the potential's other figures below and the lengths of the hops come from structures that the potential relaxed and DFT didn't. The interstitial's hops calculated in r²SCAN are one from form A to form C, in which 3 atoms move together, by 1.94, 1.33 and 0.89 Å, with its saddle at 0.38 eV (0.39); one from form C to form E, in which the interstitial only turns in place, 2 atoms moving by 1.19 and 0.80 Å, at 0.40 eV (0.43); one from form B to form B, in which 3 atoms move together, by 2.01, 1.07 and 1.07 Å, at 0.41 eV (0.47); one from form A to form A, in which the interstitial only turns in place, 2 atoms moving by 1.42 and 0.95 Å, at 0.48 eV (0.49). For the lowest interstitial, the form that is 0.06 eV higher, the form that is 0.13 eV higher, the form that is 0.35 eV higher, the saddle at 0.40 eV, the saddle at 0.48 eV, the saddle at 0.38 eV and the saddle at 0.41 eV, DFT's energy is that of a structure which the potential relaxed and DFT didn't. The potential's own energies, on structures that it relaxed and DFT didn't, give 0.43 eV in this supercell. Taken as they stand, DFT's give a path along b at 0.40 eV. That figure is at best an upper limit, and doesn't count as a value. The path also needs 1 other kind of hop, with a lower saddle, which only the potential calculated. The potential's own figures are also in doubt, since the interstitial's forms shift against each other by 0.16 eV between supercells of 96 and 288 atoms. Within one search, any second potential only recalculates the energies, with no atom moved, and its figures aren't given here."]}, "run_times": {"this_calculation": ["The learned potential PET-MAD, relaxations and nudged elastic bands for an interstitial's hops, then single points of the smaller cell in PET-OMat (97 atoms, at least 51 paths, minima and saddles relaxed again with 289 atoms): 2.0 h on 16 vCPUs (Intel Xeon).", "The learned potential PET-MAD, finite-difference Hessian to precondition DFT's steps, 8 runs (97 atoms): 51 to 66 s each on 4 vCPUs (Intel Xeon), summing to 7.9 min.", "r²SCAN single point, 8 runs (97 atoms, 1 k-point, spin-polarised): 23 to 31 s each on 16 vCPUs, summing to 3.7 min.", "Together these used 34 vCPU-hours."]}}